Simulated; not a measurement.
{"title": "On fluorinated β-Ga₂O₃(010), with 11.6 F per nm², HCOOH hands one HCOO to one Ga atom, and leaves with one of the surface's halogen atoms", "sort": "barrier of a ligand exchange", "process": "A model of a step in thermal atomic layer etching. Materials and reagents are varied systematically, so this pair needn't be a known or workable etch.", "equation": "F* + HCOOH → HCOO* + HF", "notation": "A star marks what is bound to the surface. Each gas is the one written molecule, though some would condense or form dimers, as those of Al and Ga do strongly.", "surface": "fluorinated β-Ga₂O₃(010), with 11.6 F per nm². The reacting atom is one of the top Ga atoms, chosen for its bonds to F. It starts with 3 F and 2 O as neighbours, of which no F is terminal. Only paths that hand the ligand to that atom were searched.", "series": [{"series": "On fluorides and fluorinated surfaces, HCOOH hands one HCOO to a metal atom, and leaves with one of the surface's halogen atoms", "what_changes": "the surface", "here": "fluorinated β-Ga₂O₃(010), with 11.6 F per nm²"}, {"series": "On fluorinated β-Ga₂O₃(010), with 11.6 F per nm², HL hands one L to one Ga atom, and leaves with one of the surface's halogen atoms", "what_changes": "the ligand L", "here": "HCOO"}], "method": {"slab": "The slab was cut from the bulk crystal, with 6 planes, of which the lowest 2 are held. Some of the top layer's O were each exchanged for two F, at places that were sought with the learned potential PET-MAD and ranked in r²SCAN+rVV10. Its back has the same ending, which is held too. For this record DFT relaxed all but the 48 held atoms of the slab's 136 (Ga₄₈O₅₆F₃₂), in a periodic cell of 11.59 by 12.21 Å at 104° (1.37 nm²) that is 25 Å high.", "dft": "Plane-wave PAW DFT, with a cutoff of 570 eV (around which the plane waves fade out), the Γ point alone, Gaussian smearing of 0.02 eV and a dipole correction. Each gas is one molecule in a box, at the same cutoff. Structures were converged on r²SCAN+rVV10's own forces, to 0.03 eV/Å unless a doubt says otherwise, by our optimiser, in which a learned potential only chooses the next point. Each energy is then a single point with a search for lower electronic states, magnetic ones included. The values in HSE06-D3(BJ), rev-vdW-DF2, RPBE and ωB97M-V are such single points on r²SCAN+rVV10's structures, and not those methods' own minima or saddles. RPBE has no dispersion term, so can put a state that dispersion binds, as it does a large adsorbed molecule, far too high.", "search": "Paths were searched with the potential PET-MAD (PET-MAD-S 1.6, learned from r²SCAN without spin), with D3(BJ) added. From 32 choices of reacting atoms it relaxed 217 poses with the bonds half made, tried to climb from 35 of them to saddles, and drove the bonds from 20 other starts, and found 14 paths, repeats included. The choices were of these sorts: H goes to a terminal F that isn't bonded to that Ga atom; H goes to a bridging F of the same Ga atom; H goes to a bridging F that isn't bonded to that Ga atom. 5 of the lowest paths were then tried in the DFT run that gave the path that was first chosen. Those counts are of one of this case's two tries. Each saddle has a negative curvature in DFT, and was followed down on both sides. A lower path, or another reaction altogether, may exist. Any barrier between the gas and the path's start wasn't searched for in DFT. Where a path's products lie above its saddle, it was ranked mostly by their energy in the potential. The potential also searched for deeper bound states, from about 30 starts in which the ligand had already passed.", "zero_point_terms": "They are harmonic, from the vibrations of 13 atoms at and around the reacting bonds, with all the others held.", "warnings": "The optimiser's points go through the program's interface for dynamics, which can warn of a trajectory's energy whenever the search jumps to an unrelated structure. A real change of electronic state at a given structure shows against its single point, and is then listed as a doubt."}, "known_errors": ["This sort missed our check against the temperatures at which chlorosilanes begin to exchange Cl for F on fluoride powders, which tests only an order. Over 14 cases, the path's highest point over the free reagent in r²SCAN+rVV10 put 16 of 22 like pairs (73%) in the measured order, where the mark was 75% and chance gives 50%. No other reagent or sort of surface was tested. Si(CH₃)₄, which doesn't react, lay above SiCl₄ on 5 of the 5 fluorides that have both values, where the mark was 5 of 6. No single step's measured barrier was found.", "A search with twice the effort and another seed led DFT to a highest saddle or a product over 0.1 eV lower in 8 of 28 repeated cases (by up to 1.19 eV), and to another sort of outcome in 3. On bare oxides alone, it found a lower one in 4 of 7. A finer k-mesh changed 14 cases' energies by 0.003 eV on average (0.4% of their mean size), and by at most 0.01.", "Molecules and crystals passed our check of the changes between like cases, against measured or tabulated enthalpies, which include the vibrations that these energies lack. r²SCAN+rVV10's mean errors, with their shares of the enthalpies' mean size, were 0.17 eV (5%) for 19 sublimations of halides, 0.10 eV (9%) for 13 gaseous dimers and adducts, 0.31 eV (33%) for 9 gas reactions that each exchange two to four F for Cl (half of it from InF₃ alone) and 0.33 eV (35%) for 4 reactions that form gaseous acetylacetonates. In the first two groups its values mostly lie above the enthalpies. On r²SCAN+rVV10's structures the four shares were 4, 8, 50 and 52% in HSE06-D3(BJ); 11, 10, 39 and 46% in rev-vdW-DF2; 43, 42, 41 and 53% in RPBE; 4, 5, 35 and 24% in ωB97M-V.", "Energies are electronic ones, extrapolated to no smearing, with no zero-point, thermal or entropy terms and no spin–orbit coupling. They hold for this slab and coverage, and the slab's size wasn't varied for this case."], "doubts": ["Some of these results are doubtful; see the notes after them."], "reacting_bonds": {"site_and_mechanism": "H goes to a terminal F that isn't bonded to that Ga atom", "bonds_to_form": ["O140–Ga125", "H137–F134"], "bonds_to_break": ["H137–O138"]}, "outcome": "One saddle was found on the path. This path's largest rise is from the path's end to the products apart. Off this path, a larger rise is the leaving molecule's desorption (with any later settling of the surface), after the exchange, from the most strongly bound state that a separate search found. ", "values": [{"quantity": "barrier", "definition": "The energy of the saddle less that of the adsorbed complex. The path itself starts 0.07 eV above the latter, and no barrier between those two was calculated.", "eV": {"r²SCAN+rVV10": 0.76, "HSE06-D3(BJ)": 0.76, "rev-vdW-DF2": 0.77, "RPBE": 0.72, "ωB97M-V": 0.87}, "agreement": "The slab's 4 methods with dispersion span 0.11 eV, or 14% of r²SCAN+rVV10's value.", "zero_point_term_to_add_eV": {"r²SCAN+rVV10": -0.12}}, {"quantity": "saddle's energy from the gas", "definition": "The energy of the saddle less that of the reactants apart. It's negative where the saddle lies below the gas's level.", "eV": {"r²SCAN+rVV10": -0.92, "HSE06-D3(BJ)": -0.75, "rev-vdW-DF2": -0.65, "RPBE": 0.08, "ωB97M-V": -0.76}, "agreement": "The slab's 4 methods with dispersion agree on the sign, and span 0.27 eV, or 29% of r²SCAN+rVV10's value. RPBE, without dispersion, has the opposite sign to r²SCAN+rVV10.", "zero_point_term_to_add_eV": {"r²SCAN+rVV10": -0.05}}, {"quantity": "reverse barrier", "definition": "The energy of the saddle less that of the path's end.", "eV": {"r²SCAN+rVV10": 1.06, "HSE06-D3(BJ)": 0.99, "rev-vdW-DF2": 0.97, "RPBE": 0.77, "ωB97M-V": 1.14}, "agreement": "The slab's 4 methods with dispersion span 0.17 eV, or 16% of r²SCAN+rVV10's value.", "zero_point_term_to_add_eV": {"r²SCAN+rVV10": -0.08}}, {"quantity": "largest rise", "definition": "Each method's own largest rise from one state to a later one, between the reactants and the products, among the path's states that it calculated. In r²SCAN+rVV10 it's from the path's end to the products apart.", "eV": {"r²SCAN+rVV10": 0.91, "HSE06-D3(BJ)": 0.76, "rev-vdW-DF2": 0.77, "RPBE": 0.72, "ωB97M-V": 0.87}, "agreement": "The slab's 4 methods with dispersion span 0.15 eV, or 16% of r²SCAN+rVV10's value.", "zero_point_term_to_add_eV": {"r²SCAN+rVV10": -0.08}}, {"quantity": "adsorption energy", "definition": "The energy of the adsorbed complex less that of the reactants apart. It's negative where the gas binds, before it reacts. Only places near the reacting sites were searched.", "eV": {"r²SCAN+rVV10": -1.68, "HSE06-D3(BJ)": -1.51, "rev-vdW-DF2": -1.42, "RPBE": -0.64, "ωB97M-V": -1.64}, "agreement": "The slab's 4 methods with dispersion agree on the sign, and span 0.26 eV, or 15% of r²SCAN+rVV10's value. RPBE, without dispersion, has the same sign as r²SCAN+rVV10.", "zero_point_term_to_add_eV": {"r²SCAN+rVV10": 0.08}}, {"quantity": "reaction energy", "definition": "The energy of the products apart less that of the reactants apart. It's negative where the step releases energy. The surface after was relaxed from this path's end, and may not be in its lowest form.", "eV": {"r²SCAN+rVV10": -1.06, "HSE06-D3(BJ)": -1.03, "rev-vdW-DF2": -0.89, "RPBE": -0.48, "ωB97M-V": -1.07}, "agreement": "The slab's 4 methods with dispersion agree on the sign, and span 0.18 eV, or 17% of r²SCAN+rVV10's value. RPBE, without dispersion, has the same sign as r²SCAN+rVV10.", "zero_point_term_to_add_eV": {"r²SCAN+rVV10": -0.04}}, {"quantity": "reaction energy before anything leaves", "definition": "The energy of the path's end less that of the reactants apart.", "eV": {"r²SCAN+rVV10": -1.98, "HSE06-D3(BJ)": -1.73, "rev-vdW-DF2": -1.61, "RPBE": -0.69, "ωB97M-V": -1.91}, "agreement": "The slab's 4 methods with dispersion agree on the sign, and span 0.37 eV, or 19% of r²SCAN+rVV10's value. RPBE, without dispersion, has the same sign as r²SCAN+rVV10.", "zero_point_term_to_add_eV": {"r²SCAN+rVV10": 0.03}}, {"quantity": "desorption energy of what leaves", "definition": "The energy of the products apart less that of the path's end. It includes the surface's relaxation afterwards, and no barrier to it was searched for.", "eV": {"r²SCAN+rVV10": 0.91, "HSE06-D3(BJ)": 0.7, "rev-vdW-DF2": 0.72, "RPBE": 0.22, "ωB97M-V": 0.84}, "agreement": "The slab's 4 methods with dispersion agree on the sign, and span 0.21 eV, or 23% of r²SCAN+rVV10's value. RPBE, without dispersion, has the same sign as r²SCAN+rVV10.", "zero_point_term_to_add_eV": {"r²SCAN+rVV10": -0.08}}, {"quantity": "energy of the deepest bound state that a separate search found", "definition": "From the reactants apart. The potential proposed it, and DFT relaxed it. The way into it wasn't calculated. In it the exchange is done, and the molecule that is to leave is still adsorbed. It has the bonds Ga118–O138 1.88, Ga125–O140 1.96, Ga127–F134 1.98 and F134–H137 1.03 Å.", "eV": {"r²SCAN+rVV10": -2.34, "HSE06-D3(BJ)": -2.11, "rev-vdW-DF2": -1.92, "RPBE": -1.07, "ωB97M-V": -2.2}, "agreement": "The slab's 4 methods with dispersion agree on the sign, and span 0.42 eV, or 18% of r²SCAN+rVV10's value. RPBE, without dispersion, has the same sign as r²SCAN+rVV10."}, {"quantity": "rise from that state", "definition": "The energy of the leaving gas and the surface after the step, less that state's. It is the leaving molecule's desorption (with any later settling of the surface), after the exchange, from the most strongly bound state that a separate search found. It matters only if the molecule reaches that state. The other values count from the path's own states.", "eV": {"r²SCAN+rVV10": 1.27, "HSE06-D3(BJ)": 1.08, "rev-vdW-DF2": 1.03, "RPBE": 0.59, "ωB97M-V": 1.13}, "agreement": "The slab's 4 methods with dispersion span 0.24 eV, or 19% of r²SCAN+rVV10's value."}], "rate_constants": {"about": "log₁₀ of rates in s⁻¹ over one saddle at one site, by harmonic transition-state theory. Each takes its method's energies, and r²SCAN+rVV10's quantum vibrations of the atoms that the zero-point terms cover, with those under 50 cm⁻¹ raised to that. The spread is that of the methods with dispersion. It isn't the whole error, since tunnelling, other paths, anharmonic motion and the other atoms' entropy are left out. None is given where a barrier is too low for the theory, or from a molecule that the method binds by under 3kT. They haven't been checked against measurements, and aren't rates of growth or etching.", "tables": [{"of": "From the adsorbed complex over the saddle. The molecule can desorb instead, so this doesn't rank gases by how readily they react. Another stretch of the step rises by more than this barrier, so the whole step can be slower.", "rates": [{"celsius": 150, "log10_per_second": {"r²SCAN+rVV10": 5.0, "HSE06-D3(BJ)": 5.0, "rev-vdW-DF2": 4.9, "RPBE": 5.5, "ωB97M-V": 3.7}, "spread_in_decades": 1.3}, {"celsius": 250, "log10_per_second": {"r²SCAN+rVV10": 6.5, "HSE06-D3(BJ)": 6.5, "rev-vdW-DF2": 6.4, "RPBE": 6.9, "ωB97M-V": 5.4}, "spread_in_decades": 1.1}, {"celsius": 350, "log10_per_second": {"r²SCAN+rVV10": 7.5, "HSE06-D3(BJ)": 7.5, "rev-vdW-DF2": 7.4, "RPBE": 7.8, "ωB97M-V": 6.6}, "spread_in_decades": 0.9}]}, {"of": "Backwards from the path's end over the saddle. The molecule can desorb instead, so this doesn't rank gases by how readily they react.", "rates": [{"celsius": 150, "log10_per_second": {"r²SCAN+rVV10": 1.4, "HSE06-D3(BJ)": 2.3, "rev-vdW-DF2": 2.5, "RPBE": 4.8, "ωB97M-V": 0.4}, "spread_in_decades": 2.1}, {"celsius": 250, "log10_per_second": {"r²SCAN+rVV10": 3.6, "HSE06-D3(BJ)": 4.3, "rev-vdW-DF2": 4.5, "RPBE": 6.4, "ωB97M-V": 2.8}, "spread_in_decades": 1.7}, {"celsius": 350, "log10_per_second": {"r²SCAN+rVV10": 5.1, "HSE06-D3(BJ)": 5.7, "rev-vdW-DF2": 5.9, "RPBE": null, "ωB97M-V": 4.5}, "spread_in_decades": 1.4}]}]}, "notes": ["The potential also found a route to the products apart with no saddle, whose top it puts at -1.0 eV, so the gas may be able to leave without crossing this one."], "states": {"about": "All of these are r²SCAN+rVV10's, unless a key names another method. An atom's number is its place in the cell, and a bonded neighbour is any atom within about 1.3 times the sum of the covalent radii, which at a saddle can be a mere contact. Energies count from the surface before the step, with any arriving gas far away. An imaginary wavenumber is from DFT's curvature along a direction that the optimiser's model gave, so its size is a lower limit. Stiff vibrations are the harmonic ones above 1300 cm⁻¹, of the atoms around the reacting bonds alone. A slab's gap and edges are those of the whole thin slab at its k-points, surface states and underside included, so they aren't the material's own. Where a molecule has no bound empty level, its LUMO is a state of its box. The dipole is the whole cell's, and is positive where its positive end is on top. A bond is called parted once it's over a fifth longer than at first, so its atoms can still be bonded neighbours.", "in_order": [{"state": "the surface before the step", "is": "a minimum", "bonded_neighbours_Å": {"Ga125": "O102 1.85, O116 1.87, F109 1.93, F131 1.94, F129 1.98", "F134": "Ga118 1.74"}, "bader_charges_e": {"Ga125": 2.11, "F134": -0.72}, "gap_eV": {"r²SCAN+rVV10": 3.34, "HSE06-D3(BJ)": 4.58}, "band_edges_from_the_vacuum_eV": {"r²SCAN+rVV10": {"highest_filled": -8.92, "lowest_empty": -5.59}, "HSE06-D3(BJ)": {"highest_filled": -9.83, "lowest_empty": -5.24}}, "dipole_e_Å": 0.0}, {"state": "the arriving gas", "is": "a molecule of CH₂O₂", "lengths_Å": {"H137–O138": 0.97}, "stiff_vibrations_per_cm": [1302, 1403, 1809, 3031, 3710], "bonded_neighbours_Å": {"H137": "O138 0.97", "O138": "H137 0.97, C139 1.34", "O140": "C139 1.20"}, "bader_charges_e": {"H137": 0.59, "O138": -1.15, "O140": -1.21}, "homo_lumo_gap_eV": {"r²SCAN+rVV10": 6.06, "HSE06-D3(BJ)": 7.47}}, {"state": "the adsorbed complex", "is": "a minimum off the path, the lowest that was found with the gas whole, which may lie at another site", "energy_eV": -1.68, "lengths_Å": {"H137–O138": 1.0, "O140–Ga120": 1.99, "H137–F133": 1.62}, "stiff_vibrations_per_cm": [1403, 1439, 1675, 3104, 3178], "bonded_neighbours_Å": {"Ga120": "F136 1.78, F124 2.04, O114 1.88, O92 1.93, O140 1.99, O107 2.14", "F133": "Ga117 1.79", "H137": "O138 1.00", "O138": "H137 1.00, C139 1.29", "O140": "C139 1.24, Ga120 1.99"}, "bader_charges_e": {"Ga120": 2.1, "F133": -0.75, "H137": 0.68, "O138": -1.19, "O140": -1.25, "sum over the atoms from the gas": 0.09}, "gap_eV": {"r²SCAN+rVV10": 3.3, "HSE06-D3(BJ)": 4.55}, "dipole_e_Å": 0.5, "other_bonds_since_the_reactants": "Ga120–O140 formed"}, {"state": "the path's start", "is": "a minimum", "energy_eV": -1.61, "lengths_Å": {"O140–Ga125": 1.91, "H137–F134": 1.54, "H137–O138": 1.01}}, {"state": "the saddle", "is": "a saddle", "energy_eV": -0.92, "lengths_Å": {"O140–Ga125": 1.95, "H137–F134": 1.16, "H137–O138": 1.17}, "angles_deg": {"O138–H137–F134": 158}, "imaginary_wavenumber_per_cm": 208, "stiff_vibrations_per_cm": [1326, 1417, 1473, 1699, 3054], "bonded_neighbours_Å": {"Ga125": "O116 1.90, O102 1.91, O140 1.95, F109 1.97, F131 1.98, F129 2.17", "F134": "H137 1.16, Ga118 1.89", "H137": "F134 1.16, O138 1.17", "O138": "H137 1.17, C139 1.28", "O140": "C139 1.24, Ga125 1.95"}, "bader_charges_e": {"Ga125": 2.12, "F134": -0.71, "H137": 0.69, "O138": -1.26, "O140": -1.22}, "gap_eV": {"r²SCAN+rVV10": 3.38, "HSE06-D3(BJ)": 4.63}, "dipole_e_Å": 0.46}, {"state": "the path's end", "is": "a minimum", "energy_eV": -1.98, "lengths_Å": {"O140–Ga125": 1.93, "H137–F134": 0.97, "H137–O138": 3.74}, "stiff_vibrations_per_cm": [1386, 1419, 1610, 3063, 3158], "bonded_neighbours_Å": {"Ga125": "O116 1.90, O102 1.91, O140 1.93, F131 1.99, F109 2.00, F129 2.13", "F134": "H137 0.97, Ga118 2.25", "H137": "F134 0.97", "O138": "C139 1.27, Ga118 1.90", "O140": "C139 1.25, Ga125 1.93"}, "bader_charges_e": {"Ga125": 2.12, "F134": -0.78, "H137": 0.77, "O138": -1.24, "O140": -1.23}, "gap_eV": {"r²SCAN+rVV10": 3.36, "HSE06-D3(BJ)": 4.6}, "dipole_e_Å": 0.53, "other_bonds_since_the_reactants": "Ga118–O138 formed, and Ga118–F134 parted"}, {"state": "the surface after the step", "is": "a minimum", "lengths_Å": {"O140–Ga125": 1.95}, "stiff_vibrations_per_cm": [1372, 1420, 1611, 3070], "bonded_neighbours_Å": {"Ga125": "O102 1.91, O116 1.92, O140 1.95, F131 1.99, F109 1.99, F129 2.09", "O138": "C139 1.27, Ga118 1.88", "O140": "C139 1.25, Ga125 1.95"}, "bader_charges_e": {"Ga125": 2.12, "O138": -1.24, "O140": -1.23}, "gap_eV": {"r²SCAN+rVV10": 3.38, "HSE06-D3(BJ)": 4.62}, "band_edges_from_the_vacuum_eV": {"r²SCAN+rVV10": {"highest_filled": -8.34, "lowest_empty": -4.96}, "HSE06-D3(BJ)": {"highest_filled": -9.23, "lowest_empty": -4.61}}, "dipole_e_Å": 0.43, "other_bonds_since_the_reactants": "Ga118–O138 formed"}, {"state": "the leaving gas", "is": "a molecule of HF", "lengths_Å": {"H137–F134": 0.92}, "stiff_vibrations_per_cm": [4093], "bonded_neighbours_Å": {"F134": "H137 0.92", "H137": "F134 0.92"}, "bader_charges_e": {"F134": -0.72, "H137": 0.72}, "homo_lumo_gap_eV": {"r²SCAN+rVV10": 9.74, "HSE06-D3(BJ)": 10.74}}]}, "structures": {"about": "Positions in Å of the reacting groups and the atoms that hold them, with the vacuum along +z. The minima and saddles are r²SCAN+rVV10's. The slab is periodic in its plane, so two bonded atoms may be printed a cell apart.", "the path's start": "O102 4.33 0.04 13.75; F109 5.74 2.12 14.81; O116 2.82 2.16 14.87; Ga118 3.06 4.00 14.86; Ga125 4.20 0.98 15.38; F129 6.04 -0.13 16.16; F131 2.77 -0.02 16.28; F134 3.66 4.34 16.51; H137 4.84 3.98 17.42; O138 5.65 3.52 17.82; C139 5.54 2.26 17.58; O140 4.51 1.76 17.11; H141 6.42 1.66 17.85", "the saddle": "O102 4.34 0.05 13.75; F109 5.75 2.15 14.80; O116 2.84 2.16 14.85; Ga118 2.92 4.01 14.83; Ga125 4.25 1.01 15.39; F129 5.98 -0.11 16.09; F131 2.80 0.00 16.27; F134 2.19 4.27 16.55; H137 3.27 4.14 16.98; O138 4.42 3.93 16.98; C139 4.78 2.86 17.58; O140 4.62 1.70 17.18; H141 5.30 2.99 18.54", "the path's end": "O102 4.34 0.05 13.75; F109 5.76 2.18 14.77; O116 2.81 2.13 14.82; Ga118 2.97 3.97 14.92; Ga125 4.25 1.03 15.39; F129 5.95 -0.04 16.10; F131 2.81 -0.01 16.29; F134 1.21 4.04 16.32; H137 0.25 4.09 16.25; O138 3.97 4.10 16.52; C139 4.37 3.19 17.29; O140 4.48 1.96 17.07; H141 4.67 3.52 18.29", "the deeper bound state": "O102 4.34 0.06 13.73; F109 5.74 2.19 14.75; O116 2.81 2.14 14.84; Ga118 3.10 3.95 14.82; Ga125 4.27 1.02 15.39; Ga127 1.51 -0.96 15.36; F129 5.91 -0.03 16.09; F131 2.88 0.00 16.27; F134 1.30 -1.96 17.06; H137 1.58 -2.94 16.89; O138 3.83 4.13 16.55; C139 4.28 3.22 17.31; O140 4.48 2.01 17.06; H141 4.51 3.56 18.33"}, "notes_on_the_results": {"doubts": ["Another proposed path, which might be lower, came to nothing in DFT. The path has a hump, at which no saddle was found.", "In the adsorbed complex, from which the barrier counts, the gas is bonded to Ga120 and not to the reacting site. It binds there by 1.68 eV in r²SCAN+rVV10, so much of that value may be its release, and not the reaction's own barrier."]}, "run_times": ["search for a molecule's low forms with the learned potential OrbMol-v2, 2 runs (2 to 5 atoms): 11 to 16 s each on 8 vCPUs (AMD EPYC).", "search for the step's paths with the learned potential PET-MAD and D3(BJ), 2 runs (141 atoms): 3,775 to 5,215 s each on 16 vCPUs (AMD EPYC, Intel Xeon).", "r²SCAN+rVV10 relaxation, with the learned potential PET-MAD choosing the steps, 21 runs (136 to 141 atoms): 42 to 622 s each on 16 vCPUs (AMD EPYC, Intel Xeon, Intel Xeon 6975P-C).", "r²SCAN+rVV10 single point, with a search for lower electronic states, 32 runs (136 to 141 atoms): 61 to 426 s each on 16 vCPUs (AMD EPYC, AMD EPYC 9755, Intel Xeon, Intel Xeon 6975P-C).", "r²SCAN+rVV10 relaxation of a molecule in the DFT code, with the learned potential PET-MAD choosing the steps, 4 runs (2 to 5 atoms): 15 to 89 s each on 8 vCPUs (AMD EPYC, Intel Xeon).", "r²SCAN+rVV10 single point of a molecule in the DFT code, with a search for lower electronic states, 6 runs (2 to 5 atoms): 14 to 40 s each on 8 vCPUs (AMD EPYC, Intel Xeon).", "r²SCAN+rVV10 search for saddles and their ends in the DFT code, with the learned potential PET-MAD choosing the steps, 2 runs (141 atoms): 5,344 to 6,925 s each on 16 vCPUs (AMD EPYC, Intel Xeon).", "rev-vdW-DF2 single point of a molecule in the DFT code, with a search for lower electronic states, 4 runs (2 to 5 atoms): 14 to 31 s each on 8 vCPUs (AMD EPYC).", "RPBE single point of a molecule in the DFT code, with a search for lower electronic states, 4 runs (2 to 5 atoms): 8 to 21 s each on 8 vCPUs (AMD EPYC).", "HSE06-D3(BJ) single point of a molecule in the DFT code, with a search for lower electronic states, 4 runs (2 to 5 atoms): 13 to 81 s each on 8 vCPUs (AMD EPYC, Intel Xeon).", "ωB97M-V single point of a molecule in the DFT code, with a search for lower electronic states, 4 runs (2 to 5 atoms): 36 to 93 s each on 8 vCPUs (AMD EPYC).", "rev-vdW-DF2 single point, with a search for lower electronic states, 4 runs (136 to 141 atoms): 44 to 122 s each on 16 vCPUs (AMD EPYC, AMD EPYC 9755).", "RPBE single point, with a search for lower electronic states, 4 runs (136 to 141 atoms): 32 to 65 s each on 16 vCPUs (AMD EPYC, AMD EPYC 9755, Intel Xeon).", "HSE06-D3(BJ) single point, with a search for lower electronic states, 2 runs (136 to 141 atoms): 15 to 18 s each on one H100.", "ωB97M-V single point, with a search for lower electronic states, 2 runs (136 to 141 atoms): 33 to 54 s each on one H100.", "rev-vdW-DF2 single points on 5 structures in the DFT code, with a search for lower electronic states (141 atoms): 790 s on 16 vCPUs (Intel Xeon).", "RPBE single points on 5 structures in the DFT code, with a search for lower electronic states (141 atoms): 254 s on 16 vCPUs (AMD EPYC).", "HSE06-D3(BJ) single points on 5 structures in the DFT code, with a search for lower electronic states (141 atoms): 1,844 s on 16 vCPUs (AMD EPYC).", "ωB97M-V single points on 5 structures in the DFT code, with a search for lower electronic states (141 atoms): 6,724 s on 16 vCPUs (Intel Xeon).", "r²SCAN+rVV10 force constants by finite differences in the DFT code, 16 runs (136 to 141 atoms): 431 to 2,709 s each on 16 vCPUs (AMD EPYC, AMD EPYC 9755, Intel Xeon).", "r²SCAN+rVV10 force constants by finite differences in the DFT code, 2 runs (2 to 5 atoms): 41 to 152 s each on 8 vCPUs (AMD EPYC).", "rev-vdW-DF2 single points on 4 structures in the DFT code, with a search for lower electronic states (141 atoms): 226 s on 16 vCPUs (AMD EPYC).", "RPBE single points on 4 structures in the DFT code, with a search for lower electronic states (141 atoms): 469 s on 16 vCPUs (Intel Xeon).", "HSE06-D3(BJ) single points on 4 structures in the DFT code, with a search for lower electronic states (141 atoms): 1,327 s on 16 vCPUs (AMD EPYC).", "ωB97M-V single points on 4 structures in the DFT code, with a search for lower electronic states (141 atoms): 5,524 s on 16 vCPUs (AMD EPYC).", "search for bound states with the learned potential PET-MAD and D3(BJ), 2 runs (141 atoms): 222 to 238 s each on 16 vCPUs (AMD EPYC, Intel Xeon).", "r²SCAN+rVV10 search for a saddle and its ends in the DFT code, with the learned potential PET-MAD choosing the steps (141 atoms): 817 s on 16 vCPUs (Intel Xeon).", "rev-vdW-DF2 single points on 3 structures in the DFT code, with a search for lower electronic states (141 atoms): 207 s on 16 vCPUs (Intel Xeon 6975P-C).", "RPBE single points on 3 structures in the DFT code, with a search for lower electronic states (141 atoms): 229 s on 16 vCPUs (AMD EPYC 9755).", "HSE06-D3(BJ) single points on 3 structures in the DFT code, with a search for lower electronic states (141 atoms): 81 s on one H100.", "ωB97M-V single points on 3 structures in the DFT code, with a search for lower electronic states (141 atoms): 115 s on one H100.", "HSE06-D3(BJ) single point, with a search for lower electronic states, 2 runs (136 to 139 atoms): 14 to 16 s each on one H200.", "ωB97M-V single point, with a search for lower electronic states, 2 runs (136 to 139 atoms): 32 to 46 s each on one H200.", "search for low forms with the learned potential PET-MAD and D3(BJ) (139 atoms): 973 s on 16 vCPUs (AMD EPYC).", "r²SCAN+rVV10 relaxation of a molecule in the DFT code, with the learned potential OrbMol-v2 choosing the steps, 2 runs (2 to 5 atoms): 12 to 16 s each on 16 vCPUs (AMD EPYC)."]}